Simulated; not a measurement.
{"formula": "Ca2CuP", "space_group": "P2_1/m", "property": "spin–orbit splittings at the band edges", "method": {"name": "r²SCAN with spin–orbit coupling", "program": "dft", "known_error": "In our tests on 11 semiconductors with no atom heavier than tellurium, r²SCAN's split-off energies were typically 5% under the measured ones (in Carrier and Wei, arXiv:cond-mat/0403409), while its gaps are usually too narrow, and its spin splittings have had only one test against measurement (Sakano et al., arXiv:1205.3005)."}, "notes": ["The bands, and so the gap, were made self-consistent with spin–orbit coupling, with no atom moved.", "The crystal has an inversion, which with time reversal keeps every level twofold, so no band's spins are split.", "Coordinates of k are in the reciprocal axes of the conventional cell."], "caution": "The crystal's structure or ground state is in some doubt; see the notes after the results.", "values": {"r²SCAN_gap_without_the_coupling_eV": 0.07, "r²SCAN_gap_with_the_coupling_eV": 0.07, "valence_top_at": "near k = (0.56, 0, −0.27)", "conduction_bottom_at": "near k = (0.15, 0, 0.39)", "valence_spin_splitting_meV": 0, "valence_spin_splitting_coefficient_α_eV_Å": 0, "conduction_spin_splitting_meV": 0, "conduction_spin_splitting_coefficient_α_eV_Å": 0}, "structure": {"cell": {"a": 5.857, "b": 4.078, "c": 7.903, "beta": 109.89}, "sites": [["Ca", "2e", 0.2106, 0.25, 0.4188], ["Ca", "2e", 0.2224, 0.25, 0.9382], ["Cu", "2e", 0.6178, 0.25, 0.7753], ["P", "2e", 0.6465, 0.25, 0.2892]], "relaxed_in": "r²SCAN", "starting_structure": "a calculated one from the Alexandria database"}, "ground_state": {"method": "r²SCAN", "program": "dft", "energy_above_hull_meV_per_atom": 106, "magnetic_order": "none"}, "notes_on_the_results": {"notes": ["Without the coupling, neither edge is a threefold level that lies clear of the other bands, so no split-off energy is given.", "The remaining notes are on the crystal's structure and ground state.", "In r²SCAN, a gap as narrow as this crystal's is often half the real one, or less."]}, "run_times": {"this_property": ["r²SCAN+SOC single point with band energies (8 atoms, 96 k-points, with a search for the band edges over many further k-points): 20 s on 16 vCPUs (Intel Xeon)."]}}